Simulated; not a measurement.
{"formula": "Fr3Rb2(O2)4", "space_group": "C2/m", "property": "electric field gradients and quadrupole couplings", "method": {"name": "r²SCAN+rVV10", "program": "dft", "known_error": "In our tests on 74 crystals, none a known magnet or with a U, 83 quadrupole couplings lay typically 10% from the measured ones, but small ones can be far off, and in four salts with nearly degenerate d orbitals Fe's Mössbauer splittings were mostly 1.6 to 3 times too large."}, "notes": ["The gradients are for atoms at rest. Vzz is the tensor's principal value of largest size. A coupling is the size of eQVzz/h, for the isotope's tabulated quadrupole moment Q (Stone, IAEA, INDC(NDS)-0833, 2021). A site's number counts its element's sites in the structure's order.", "We haven't compared a gradient at Fr1 and Fr2 with measurement, so the known error doesn't cover it.", "The gradients are those of the magnetic state, whose order, uneven filling of the orbitals or slight distortion can give a site a gradient or an asymmetry that the structure's symmetry forbids. Where it makes a site's atoms differ, the largest is given. An NQR line leaves out the hyperfine field of that order, which would split it.", "The values leave out spin–orbit coupling.", "The remaining notes are on the crystal's structure and ground state.", "Nearly all the compounds of Fr from which the hull is built are copies of like elements' compounds, so a missing competing phase is likelier than usual.", "r²SCAN+rVV10 can give a metal moments that are too large, or that the real one lacks, and can choose the wrong order."], "caution": "Some of these results are doubtful; see the notes after them.", "values": {"sites": {"Fr1": {"Vzz_1e21_V_per_m2": -18.1, "asymmetry": 0.42}, "Fr2": {"Vzz_1e21_V_per_m2": -28.9, "asymmetry": 0.35}, "Rb": {"Vzz_1e21_V_per_m2": -6.89, "asymmetry": 0.51, "Vzz_axis": "along b", "isotope": "87Rb", "quadrupole_coupling_size_MHz": 22.2, "highest_NQR_line_MHz": 11.6}, "O1": {"Vzz_1e21_V_per_m2": -25.2, "asymmetry": 0.85, "isotope": "17O", "quadrupole_coupling_size_MHz": 15.6, "highest_NQR_line_MHz": 4.22}, "O2": {"Vzz_1e21_V_per_m2": -24.4, "asymmetry": 0.87, "isotope": "17O", "quadrupole_coupling_size_MHz": 15.1, "highest_NQR_line_MHz": 4.09}, "O3": {"Vzz_1e21_V_per_m2": 25.8, "asymmetry": 0.54, "isotope": "17O", "quadrupole_coupling_size_MHz": 16.0, "highest_NQR_line_MHz": 4.56}}}, "structure": {"cell": {"a": 11.198, "b": 9.498, "c": 8.116, "beta": 132.05}, "sites": [["Fr", "2a", 0, 0, 0], ["Fr", "4h", 0, 0.2684, 0.5], ["Rb", "4i", 0.3363, 0, 0.9605], ["O", "4i", 0.1756, 0, 0.5079], ["O", "4i", 0.3264, 0, 0.5907], ["O", "8j", 0.1947, 0.2151, 0]], "relaxed_in": "r²SCAN+rVV10", "starting_structure": "a guess, made by putting other elements into another crystal's structure, with its cell estimated from like compounds, by learned potentials and a fit to DFT's volumes"}, "ground_state": {"method": "r²SCAN+rVV10", "program": "dft", "energy_above_hull_meV_per_atom": 44, "magnetic_order": "ferromagnetic", "kind_of_order_is_decided_in_this_method": false}, "notes_on_the_results": {"notes": ["At Fr1, Fr2, O1, O2 and O3, a coarser mesh of k-points may change the gradient by up to a quarter, or by 0.04 × 10²¹ V/m² where it is small.", "Where the asymmetry is near 1, Vzz's sign and axis say little.", "The remaining notes are on the crystal's structure and ground state.", "The magnetic order is undecided, since the lowest states are too close to rank with confidence.", "The crystal's O₂ or O₃ groups have unpaired electrons, which r²SCAN+rVV10 spreads into a band. The superoxides of K, Rb and Cs are really insulators (Kováčik et al., 2012, arXiv:1206.1423), and this crystal may well be one too."]}, "run_times": {"this_property": ["r²SCAN+rVV10 single point with electric field gradients, 2 runs (13 atoms, spin-polarised): 73 s (294 k-points) and 1.7 min (588 k-points) on 16 vCPUs (Intel Xeon)."]}}